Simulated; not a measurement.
{"formula": "LaMgAg2In2", "space_group": "P-3m1", "property": "electric field gradients and quadrupole couplings", "method": {"name": "r²SCAN", "program": "dft", "known_error": "In our tests on 74 crystals, 83 quadrupole couplings of various elements lay typically 10% from the measured ones, and within 25% four times in five, though small ones can be far off."}, "notes": ["The gradients are for atoms at rest. Vzz is the tensor's principal value of largest size. A coupling is the size of eQVzz/h, for the isotope's tabulated quadrupole moment Q (Stone, IAEA, INDC(NDS)-0833, 2021).", "Spin–orbit coupling is left out, which can move the gradients at and beside In. In our tests it moved some heavy elements' by next to nothing, and Bi's in Bi₂Se₃ by over half."], "caution": "Some of these results are doubtful; see the notes after them.", "values": {"sites": {"La": {"Vzz_1e21_V_per_m2": -2.78, "asymmetry": 0.0, "isotope": "139La", "quadrupole_coupling_size_MHz": 13.8, "highest_NQR_line_MHz": 2.97}, "Mg": {"Vzz_1e21_V_per_m2": -0.24, "asymmetry": 0.0, "isotope": "25Mg", "quadrupole_coupling_size_MHz": 1.13, "highest_NQR_line_MHz": 0.34}, "Ag": {"Vzz_1e21_V_per_m2": 3.11, "asymmetry": 0.0}, "In": {"Vzz_1e21_V_per_m2": 6.8, "asymmetry": 0.0, "Vzz_axis": "along c (towards a neighbouring Ag)", "isotope": "115In", "quadrupole_coupling_size_MHz": 127, "highest_NQR_line_MHz": 21.2}}}, "structure": {"cell": {"a": 4.717, "c": 7.434}, "sites": [["La", "1a", 0, 0, 0], ["Mg", "1b", 0, 0, 0.5], ["Ag", "2d", "1/3", "2/3", 0.3233], ["In", "2d", "1/3", "2/3", 0.7294]], "relaxed_in": "r²SCAN", "starting_structure": "a calculated one from the Alexandria database"}, "ground_state": {"method": "r²SCAN", "program": "dft", "energy_above_hull_meV_per_atom": 50, "magnetic_order": "none"}, "notes_on_the_results": {"notes": ["By Löwdin's projections, In's p orbital along the axis of Vzz holds 0.89 electrons, and the two across it 0.96 each on average. These counts move charge from anions to cations, so they compare only between sites with like neighbours, and to about 0.03 electron. In our tests an imbalance of under 0.2 electron followed the gradient poorly.", "At La, Mg and Ag, a coarser mesh of k-points may change the gradient by up to a quarter, or by 0.04 × 10²¹ V/m² where it is small."]}, "run_times": {"this_property": ["r²SCAN single point with electric field gradients (6 atoms, 3,179 k-points): 13 s on 16 vCPUs (AMD EPYC).", "r²SCAN single point with electric field gradients (6 atoms, 1,728 k-points): 24 s on 4 vCPUs (AMD EPYC).", "r²SCAN single point (6 atoms, 756 k-points): 19 s on 4 vCPUs (AMD EPYC).", "Together these used 6.3 vCPU-minutes."]}}